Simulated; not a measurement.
{"series": "Ions by the loss of OH2 from BHₙ(OH2), in the gas", "what_changes": "the number of H ligands, n", "about": "These values are gathered from the members' own records, and the series may have further members that aren't given here. A pair of members is compared in the methods that have both. The methods disagree on it if two put it in opposite orders, each by more than any stated margin, and it's otherwise too close to tell if one is within that margin. Signs are counted likewise. A percentage is null where the mean size is within the margin. Agreement between methods doesn't show that they're right.", "quantities": [{"quantity": "the threshold at 0 K of dissociative ionisation, in eV", "methods_and_checks": ["A threshold is the least energy that an electron has to bring for the parts at rest, with no barrier or resonance calculated, and a negative one means that the step gives out energy. Single points in PySCF, in a triple-zeta basis with diffuse functions (quadruple zeta for CCSD(T)), on ωB97X-D3(BJ) structures, with a shared spin–orbit shift and, unless the value is vertical, zero-point energy. A member may never have been made. Each ion has the lowest form that any start reached. Other isomers weren't searched for, and may lie lower. The check that follows covers only the members that are marked as within it. On 16 measured thresholds of dissociative ionisation (of halomethanes, three hydrides and three carbonyls), ωB97M-V is off by a mean of 0.25 eV (2.1%), which passes the limit of 3% that was set beforehand, as do its trends."], "members": [{"member": "e⁻ + B(OH2) → B⁺ + H2O + 2 e⁻", "ωB97M-V": 8.48, "PBE0-D3(BJ)": 9.0, "r²SCAN-D4": 9.14, "B2GP-PLYP-D3(BJ)": 8.63, "CCSD(T)": 8.36}, {"member": "e⁻ + BH(OH2) → BH⁺ + H2O + 2 e⁻", "note": "BH(OH2) keeps 1 imaginary mode, of up to 96i cm⁻¹, which pushing the atoms that way didn't remove.", "ωB97M-V": 10.08, "PBE0-D3(BJ)": 10.01, "r²SCAN-D4": 9.89, "B2GP-PLYP-D3(BJ)": 9.82, "CCSD(T)": 9.99}, {"member": "e⁻ + BH2(OH2) → BH2⁺ + H2O + 2 e⁻", "ωB97M-V": 8.74, "PBE0-D3(BJ)": 9.09, "r²SCAN-D4": 9.21, "B2GP-PLYP-D3(BJ)": 8.71, "CCSD(T)": 8.75}, {"member": "e⁻ + BH3(OH2) → BH3⁺ + H2O + 2 e⁻", "ωB97M-V": 12.35, "PBE0-D3(BJ)": 12.3, "r²SCAN-D4": 12.25, "B2GP-PLYP-D3(BJ)": 12.26, "CCSD(T)": 12.42}], "agreement": {"margin": 0.05, "all methods": {"on_each_member's_sign": {"agree": 4, "disagree": 0}, "on_each_pair's_order": {"agree": 6, "disagree": 0}}, "PBE0-D3(BJ) against ωB97M-V": {"on_each_member's_sign": {"agree": 4, "disagree": 0}, "on_each_pair's_order": {"agree": 6, "disagree": 0}, "mean_difference": 0.188, "mean_absolute_difference_as_percent_of_the_mean_size": 2.5, "mean_absolute_difference_in_changes_between_members_as_percent_of_their_mean_size": 16.8}, "r²SCAN-D4 against ωB97M-V": {"on_each_member's_sign": {"agree": 4, "disagree": 0}, "on_each_pair's_order": {"agree": 6, "disagree": 0}, "mean_difference": 0.21, "mean_absolute_difference_as_percent_of_the_mean_size": 3.6, "mean_absolute_difference_in_changes_between_members_as_percent_of_their_mean_size": 24.1}, "B2GP-PLYP-D3(BJ) against ωB97M-V": {"on_each_member's_sign": {"agree": 4, "disagree": 0}, "on_each_pair's_order": {"agree": 6, "disagree": 0}, "mean_difference": -0.0575, "mean_absolute_difference_as_percent_of_the_mean_size": 1.3, "mean_absolute_difference_in_changes_between_members_as_percent_of_their_mean_size": 10.0}, "CCSD(T) against ωB97M-V": {"on_each_member's_sign": {"agree": 4, "disagree": 0}, "on_each_pair's_order": {"agree": 6, "disagree": 0}, "mean_difference": -0.0325, "mean_absolute_difference_as_percent_of_the_mean_size": 0.7, "mean_absolute_difference_in_changes_between_members_as_percent_of_their_mean_size": 5.2}}}, {"quantity": "the threshold at 0 K of dissociative attachment, with the electron on what remains, in eV", "methods_and_checks": ["A threshold is the least energy that an electron has to bring for the parts at rest, with no barrier or resonance calculated, and a negative one means that the step gives out energy. Single points in PySCF, in a triple-zeta basis with diffuse functions (quadruple zeta for CCSD(T)), on ωB97X-D3(BJ) structures, with a shared spin–orbit shift and, unless the value is vertical, zero-point energy. A member may never have been made. Each ion has the lowest form that any start reached. Other isomers weren't searched for, and may lie lower. Thresholds of attachment aren't checked against measurements."], "members": [{"member": "e⁻ + B(OH2) → B⁻ + H2O", "ωB97M-V": -0.09, "PBE0-D3(BJ)": -0.11, "r²SCAN-D4": -0.2, "B2GP-PLYP-D3(BJ)": -0.05, "CCSD(T)": -0.12}, {"member": "e⁻ + BH(OH2) → BH⁻ + H2O", "note": "BH(OH2) keeps 1 imaginary mode, of up to 96i cm⁻¹, which pushing the atoms that way didn't remove.", "ωB97M-V": 0.21, "PBE0-D3(BJ)": 0.09, "r²SCAN-D4": 0.01, "B2GP-PLYP-D3(BJ)": 0.16, "CCSD(T)": 0.11}, {"member": "e⁻ + BH2(OH2) → BH2⁻ + H2O", "note": "The singlet of BH2⁻ lies too close to its triplet to be sure of its spin.", "ωB97M-V": 0.31, "PBE0-D3(BJ)": 0.26, "r²SCAN-D4": 0.18, "B2GP-PLYP-D3(BJ)": 0.36, "CCSD(T)": 0.28}], "agreement": {"margin": 0.05, "all methods": {"on_each_member's_sign": {"agree": 1, "disagree": 0, "too_close_to_tell": 2}, "on_each_pair's_order": {"agree": 3, "disagree": 0}}, "PBE0-D3(BJ) against ωB97M-V": {"on_each_member's_sign": {"agree": 3, "disagree": 0}, "on_each_pair's_order": {"agree": 3, "disagree": 0}, "mean_difference": -0.0633, "mean_absolute_difference_as_percent_of_the_mean_size": 31.1, "mean_absolute_difference_in_changes_between_members_as_percent_of_their_mean_size": 25.0}, "r²SCAN-D4 against ωB97M-V": {"on_each_member's_sign": {"agree": 2, "disagree": 0, "too_close_to_tell": 1}, "on_each_pair's_order": {"agree": 3, "disagree": 0}, "mean_difference": -0.147, "mean_absolute_difference_as_percent_of_the_mean_size": 72.1, "mean_absolute_difference_in_changes_between_members_as_percent_of_their_mean_size": 22.5}, "B2GP-PLYP-D3(BJ) against ωB97M-V": {"on_each_member's_sign": {"agree": 2, "disagree": 0, "too_close_to_tell": 1}, "on_each_pair's_order": {"agree": 3, "disagree": 0}, "mean_difference": 0.0133, "mean_absolute_difference_as_percent_of_the_mean_size": 23.0, "mean_absolute_difference_in_changes_between_members_as_percent_of_their_mean_size": 25.0}, "CCSD(T) against ωB97M-V": {"on_each_member's_sign": {"agree": 3, "disagree": 0}, "on_each_pair's_order": {"agree": 3, "disagree": 0}, "mean_difference": -0.0533, "mean_absolute_difference_as_percent_of_the_mean_size": 26.2, "mean_absolute_difference_in_changes_between_members_as_percent_of_their_mean_size": 17.5}}}]}